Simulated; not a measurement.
{"formula": "Hf3TaSb", "space_group": "C2/m", "property": "optical response and colour of a metal", "method": {"name": "r²SCAN", "program": "dft", "known_error": "In our tests on 21 metals, its reflectance near 633 nm missed the measured one by 4 percentage points in the median, but by 19 to 28 in copper, TiN and AuAl₂, and in an earlier test by 38 in VN."}, "notes": ["The spectrum is that of independent particles, without local fields or spin–orbit coupling. The free electrons' damping isn't calculated, but taken as 0.1 eV. The transitions between bands are smeared by 0.1 eV, and their lifetimes, which would smooth peaks and dips, are left out.", "A reflectance is a flat surface's at normal incidence, and the colour is that of its mirror reflection in daylight. They and ε are means over polarisations. The film is free-standing and has that mean ε, and the sunlight is AM1.5G. The sphere is far smaller than the wavelength, and a value for a range is a mean over photon energy.", "The lowest plasmon is taken as the first energy at which ε₁ rises through zero with an ε₂ under 2, or under 5 if that zero is sharp. The strongest peak of energy loss can lie far higher. Over 8 eV ε₁ often grazes zero, so the plasmon can be many eV wide, and another zero could have counted. Its energy hasn't been tested against measurement."], "structure": {"cell": {"a": 16.222, "b": 3.62, "c": 7.323, "beta": 103.32}, "sites": [["Hf", "4i", 0.0989, 0, 0.0423], ["Hf", "4i", 0.0998, 0, 0.5581], ["Hf", "4i", 0.2959, 0, 0.6604], ["Ta", "4i", 0.3002, 0, 0.1368], ["Sb", "4i", 0.4966, 0, 0.7477]], "relaxed_in": "r²SCAN", "starting_structure": "a calculated one from the Alexandria database"}, "values": {"unscreened_plasma_energy_of_free_electrons_eV": 2.66, "least_unscreened_plasma_energy_over_polarisations_eV": 1.7, "polarisation_of_plasmon_and_onset": "in the direction in which the crystal conducts best", "lowest_plasmon_eV": 18.72, "interband_onset_eV": null, "reflectance_percent": {"450 nm": 53, "550 nm": 53, "633 nm": 56, "650 nm": 56}, "permittivity_at_633_nm": {"ε1": 5.2, "ε2": 25}, "interband_ε2": {"0.5 eV": 52, "0.75 eV": 45, "1 eV": 31, "1.25 eV": 28, "1.5 eV": 28, "2 eV": 25, "3 eV": 16, "5 eV": 13}, "colour_CIELAB": {"L*": 78, "a*": 1, "b*": 1, "C*": 2}, "sunlight_absorbed_by_an_opaque_piece_percent": 45, "daylight_through_a_10_nm_film_percent": 19, "width_of_hyperbolic_range_eV": 0.0, "absorption_of_a_small_sphere_in_water_um2_per_um3": {"400 to 700 nm": 12, "700 to 1350 nm": 3.8}, "mean_interband_ε2_from_800_to_2500_nm": 36}, "ground_state": {"method": "r²SCAN", "program": "dft", "energy_above_hull_meV_per_atom": 102, "magnetic_order": "none"}, "notes_on_the_results": {"notes": ["The free electrons' plasma energy is 2.66 eV (3.2 along b, 2.8 along a and 1.7 perpendicular to the ab plane). The plasmon is given for light polarised in the direction in which the crystal conducts best. That polarisation's ε₁ first rises through zero at 0.52 eV, but with an ε₂ of 36 that is too damped to count as a plasmon. The lowest zero that is sharp, or has little loss, is the plasmon at 18.72 eV.", "For light polarised in the direction in which the crystal conducts best, the ε₂ of the transitions between bands is already over 1 at 0.3 eV, the lowest energy that is looked at, so no onset is given. A clear window, in which it stays under 1 just above the plasmon, is looked for only where the plasmon lies under 5 eV.", "At 633 nm, by axis, ε is −4.1 + 24i perpendicular to the bc plane, 8.5 + 25i along b and 11 + 27i along c. Depending on the polarisation, the reflectance runs from 53 to 60%, a contrast of 7 points.", "The absorption of a small sphere of it in water has no strong, clear peak between 0.5 and 5 eV, but rises to 38 μm² per μm³ by 5 eV. The sphere's plasmon needs ε₁ near −3.5 and a small ε₂.", "From 4.12 eV to 5.18 eV, ε₁ is negative for one polarisation and positive for another, and that is the widest of several such stretches. But to count as hyperbolic it has to be larger in size than ε₂ in both, and no such range is 0.05 eV wide. Within that stretch it comes nearest at 4.64 eV, where ε is −4.5 + 15i perpendicular to the bc plane and 2.6 + 12i along c."]}, "run_times": {"this_property": ["r²SCAN single point with independent-particle optics (10 atoms, 288 k-points, 208 bands, k·p interpolation between the k-points): 1.8 min on 16 vCPUs (Intel Xeon)."]}}